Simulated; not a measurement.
{"formula": "YCoGeH", "space_group": "P4/nmm", "property": "magnetic ground state among collinear orders", "method": {"name": "r²SCAN", "program": "dft", "known_error": "On metals of V to Ni other than oxides and halides in our tests, it told rightly whether a magnet has a net moment or is an antiferromagnet in 82 of 96, made strong magnets' net moments 14% too large on average, and gave moments to 13 of 22 that have no magnetic order. Its competing phases and elements may have used any of our builds. Put on one zero, their energies agreed within 0.13 meV per atom in nine of ten, but about one magnetic run in fifty ended in another state."}, "notes": ["The moments are spins alone, and a site's is that within a sphere whose radius is about 0.4 of its atom's shortest bond.", "Plain r²SCAN's moments in the antiferromagnetic metals that we tested were about right where the measured ones are large, but 1 to 2 μB too high where those are about 2 μB or less. Plain r²SCAN also gives moments, small or large, to many metals that have no magnetic order."], "caution": "Some of these results are doubtful; see the notes after them.", "values": {"magnetic_order": "antiferromagnetic", "kind_of_order_is_decided_in_this_method": true, "net_moment_μB_per_formula_unit": 0.0, "site_moments_μB": {"Co": [0.78, -0.78]}, "list_of_orders": [{"order": "the ground state's order (spins opposed in all of the Co–Co pairs at 2.74 Å and none at 7.40 Å)", "energy_meV_per_magnetic_atom": -4.7}, {"order": "spins opposed in all of the Co–Co pairs at 2.74 Å and half at 7.40 Å", "energy_meV_per_magnetic_atom": -4.5}, {"order": "spins opposed in all of the Co–Co pairs at 2.74 Å and all at 7.40 Å (0.6 μB on Co)", "energy_meV_per_magnetic_atom": -3.1}, {"order": "no moments", "energy_meV_per_magnetic_atom": 0}]}, "structure": {"origin_choice": 2, "cell": {"a": 3.895, "c": 7.376}, "sites": [["Y", "2c", 0.25, 0.25, 0.3356], ["Co", "2a", 0.75, 0.25, 0], ["Ge", "2c", 0.25, 0.25, 0.8262], ["H", "2b", 0.75, 0.25, 0.5]], "relaxed_in": "r²SCAN", "starting_structure": "a calculated one from the Alexandria database"}, "ground_state": {"method": "r²SCAN", "program": "dft", "energy_above_hull_meV_per_atom": 0}, "notes_on_the_results": {"notes": ["By their coarse meshes of k-points, the list's energies can be several meV off.", "Spins are opposed in all of the Co–Co pairs at 2.75 Å and in none at 3.90 Å. The spins form alternating (100) layers, 1.9 Å apart. DFT often gives a metal weak moments that the real one lacks, so this one's may not be real.", "This is the lowest state found from 11 collinear starts. The list's distances and energies, per Co, are from rougher runs with fewer k-points, on the structure relaxed from parallel spins. With the two compared states relaxed and with the full k-points, this state lies 8.0 meV per Co below the state without moments."]}}